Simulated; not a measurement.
{"property": "capture of carriers at a defect's level", "host": "zinc-blende GaAs", "formula": "GaAs", "space_group": "F-43m", "defect": "Be on a site of Ga next to a vacancy of As", "symbol": "Be_Ga–v_As", "level": "(+2/+1)", "series": ["Capture at the levels of Be_Ga–v_As in zinc-blende GaAs", "Capture at the (+2/+1) level of Be_Ga in zinc-blende GaAs, alone and with a neighbouring defect", "Capture at the (+2/+1) level of v_As in zinc-blende GaAs, alone and with a neighbouring defect"], "method": "Every value is calculated by DFT, and not measured, in our plane-wave PAW DFT code. Each is under its method's name: the screened hybrid HSE06; DD-r²SCAN, which is r²SCAN with a share of 1/ε∞ = 0.086 of unscreened exact exchange; the middle-range hybrid HISS; or plain r²SCAN, whose gap is too narrow. The cell has 216 sites, on r²SCAN's lattice, with one mean-value k-point and smooth cutoffs centred on 300 eV (HSE06 and HISS) and 360 eV (DD-r²SCAN and r²SCAN). The defect's runs and the band edges take large frozen cores for As. Each charge's start came from a search of many sites, shapes and spins in r²SCAN and HSE06, on an earlier build. HSE06 relaxed those starts. To find two states that a downhill path joins, one charge's structure is then given the other charge and relaxed. Each method relaxed both states at those spins, and followed each along the line through the minima, with closed shells kept unpolarised. Lower electronic states were searched for at both minima's structures, and not at the other points. The points take a looser SCF tolerance than the default, which moved a test's energy by under 0.2 meV. Where the carrier leaves its orbital on the defect, the difference of the two curves is extended as a straight line. Levels have Kumagai and Oba's correction (Phys. Rev. B 89, 195205), and count from that method's own band edges. The ions beyond the cell are added, as a second vibration that a point charge displaces, to the relaxation energies, Huang–Rhys factors, light, barriers and cross-sections. Cross-sections follow Alkauskas, Yan and Van de Walle (Phys. Rev. B 90, 075202), on each method's anharmonic curves. All take HSE06's electron–phonon coupling with the bands within 26 meV of the edge, uncorrected for the cell's charge, and a point charge's Sommerfeld factor at HSE06's harmonic mean mass. That analysis is by our own code. There is no spin–orbit coupling, dispersion term, vibrational entropy or narrowing of the gap by vibrations.", "lab_check": {"result": "This kind missed most of the marks that were set before it was compared with measurements. Only its levels passed. The figures are HSE06's, mostly for Si, Ge and GaN, and no gate oxide or silicon nitride was checked.", "levels": "Passed in HSE06 and DD-r²SCAN, and missed in the other two. 55 of 57 were found, and missed by 0.13 eV on average (10% of the gap), and by up to 0.67. DD-r²SCAN's missed by 0.13, HISS's by 0.18 and r²SCAN's by 0.28. Differences within a host missed by 0.14 eV, which is 90% of their mean size, though those over 0.2 eV had the right sign in 93% of pairs. The only three in oxides (Ga₂O₃ and ZnO) were all about 0.4 eV too shallow (34 to 71% of their depth). HSE06's gaps of GaN and AlN are 8% too narrow, and the other hybrids' 5 to 16% too wide. Oxides' gaps may be further off.", "relaxation_energies": "Missed. 20 were too large by 0.17 eV on average (53% of the measured mean), as an offset and not a factor, and the other hybrids' were larger still. In GaN about 0.07 eV of that comes from how the measured ones are defined. Changes within a host were good to 28%, and those over 0.1 eV had the right sign in 96% of pairs. Ten phonon energies were 37% too low, largely as they leave out the ions beyond the cell.", "light": "Missed. All 16 energies were too low, by 0.45 eV on average (17%; DD-r²SCAN's missed by 12% and HISS's by 11%) and by up to 1.3 in ZnO, though changes over 0.2 eV within a host all had the right sign. Ten widths in GaN were within 11% on average, but their order was unreliable.", "cross_sections": "Missed badly. 30 of 44 got a value. The 16 that release under three times their relaxation energy were off by a median factor of 10, and by up to 10⁵. The other 14 were off by a median factor of about 6,000, and by up to 10¹⁰ or more, nearly all too low, as were all 7 at attractive centres.", "barriers": "Missed. The cross-sections' own had a value for only 11, which missed by 0.02 eV on average, or as much as their size. Of the 16 classical barriers on the curves, 8 were under 0.1 eV, and the rest were 0.12 to 2.3 eV. So a high barrier or a small cross-section here doesn't show that the real capture is slow."}, "known_error": "A random sample, of 69 levels of 25 defects, was repeated in HSE06 in a cell about twice as large, at one k-point. In gaps over 2 eV the levels moved by 0.3% of the gap on average, the relaxation energies by 1.5% of their mean and the barriers by 5% of theirs. In narrower gaps those were 1.3%, 7% and 27%, the last mostly in a few cases. Cross-sections typically moved under twofold, but at worst by over 10⁵ (in Ge). By the later, fuller set of those repeats, about one in nine distances between the minima, and one in seven Huang–Rhys factors, moved by 10% or more. Searching 26 crossings in all coordinates changed their barriers by about 20% of their mean, and lowered 5 by over 0.1 eV. In a small cell, VASP's HSE06 repeated 172 sums of the two relaxation energies to 0.3% of their mean in the wider gaps, and to 0.5% in the narrower. In one more it ended in another electronic state, and was 55% higher. A barrier that rests on an extended curve is rough. Searching 61 defects again, with three times the random moves, found a lower state at 7 of their 183 stable charges (4%).", "definitions": "Q is the mass-weighted distance along the straight line from the higher charge's minimum (x = 0) to the lower's (x = 1). A charge's relaxation energy is its energy at the other's structure above its own minimum. Its phonon energy is from the cell's curvature along Q about that minimum, and its Huang–Rhys factor counts the phonons in its relaxation. A barrier on the curves is the least classical energy at which the two states meet, with the carrier at its band's edge. Tunnelling or a crossing off the line can make a real activation energy far lower, and a repulsive centre's field adds to it. Marcus's is (released − λ)²/4λ, for the mean relaxation energy λ, where the two are within twofold. A capture is inverted if it releases more than the final charge's relaxation energy. Light's energies are vertical ones, between the level and that band's edge. They're given where they lie in the gap and both charges keep the carrier on the defect, and don't show that it glows. A width is at half height, for a Gaussian. It takes one vibration along the line for all those in the cell, and so is narrower than they would give wherever soft and stiff ones both take part. A cross-section is for direct capture by many phonons alone, into one final structure, and is the coefficient over √(3kT/m), with the density-of-states mass. It leaves out capture through excited or hydrogen-like states, other vibrations, Auger capture and light, so a real one can be far larger. The carrier is taken to be in its band, though many oxides trap holes by themselves. A host's atom between the sites, with an empty site beside it, has sometimes just swung aside by about 1 Å, with its bonds whole. A small v is a vacancy.", "notes_with_values_in_HSE06_unless_they_name_another_method": ["Some of these results are doubtful; see the notes after them."], "band_gap_eV": {"HSE06": 1.35, "DD-r²SCAN": 1.35, "HISS": 1.72, "r²SCAN": 0.96}, "level_above_valence_band_eV": {"HSE06": 0.53, "DD-r²SCAN": 0.47, "HISS": 0.74, "r²SCAN": 0.23}, "distance_between_the_minima_u½Å": {"HSE06": 5.19, "DD-r²SCAN": 5.0, "HISS": 4.68, "r²SCAN": 5.11}, "longest_move_of_an_atom_Å": {"HSE06": 0.34, "DD-r²SCAN": 0.33, "HISS": 0.31, "r²SCAN": 0.34}, "part_of_each_relaxation_energy_from_ions_beyond_the_cell_eV": 0.01, "states": [{"charge": 2, "net_spin_μB": 0, "structure_in_HSE06": "One Be lies 0.56 Å from a 4-fold site of Ga, with 3 As at 2.20 Å. A 4-fold site of As is empty, 3.02 Å from the Be.", "relaxation_energy_eV": {"HSE06": 0.5, "DD-r²SCAN": 0.47, "HISS": 0.48, "r²SCAN": 0.45}, "phonon_energy_meV": {"HSE06": 12, "DD-r²SCAN": 13, "HISS": 13, "r²SCAN": 12}, "Huang_Rhys_factor": {"HSE06": 39.0, "DD-r²SCAN": 37.0, "HISS": 35.0, "r²SCAN": 36.0}}, {"charge": 1, "net_spin_μB": 1, "structure_in_HSE06": "One Be lies 0.51 Å from a 4-fold site of Ga, with 3 As at 2.21 Å. A 4-fold site of As is empty, 2.97 Å from the Be.", "relaxation_energy_eV": {"HSE06": 0.36, "DD-r²SCAN": 0.36, "HISS": 0.34, "r²SCAN": 0.35}, "phonon_energy_meV": {"HSE06": 11, "DD-r²SCAN": 11, "HISS": 12, "r²SCAN": 11}, "Huang_Rhys_factor": {"HSE06": 31.0, "DD-r²SCAN": 30.0, "HISS": 27.0, "r²SCAN": 31.0}}], "electron_capture": {"reaction": "Be_Ga–v_As(+2) + e⁻ → Be_Ga–v_As(+1)", "centre": "attractive", "energy_released_eV": {"HSE06": 0.82, "DD-r²SCAN": 0.88, "HISS": 0.98, "r²SCAN": 0.73}, "barrier_rests_on_an_extended_curve_in": "HSE06 and r²SCAN", "barrier_on_the_curves_eV": {"HSE06": "0.2 to 1.3, by where the extension begins", "DD-r²SCAN": "not found, as the level stops moving", "HISS": "not found, as the level stops moving", "r²SCAN": "0.1 to 0.6, by where the extension begins"}, "Marcus's_barrier_eV": {"HSE06": 0.09, "DD-r²SCAN": 0.13, "HISS": 0.2, "r²SCAN": 0.07}, "emitted_light_eV": {"HSE06": 0.46, "DD-r²SCAN": 0.52, "HISS": 0.64, "r²SCAN": 0.37}, "its_width_at_0_K_eV": {"HSE06": 0.12, "DD-r²SCAN": 0.13, "HISS": 0.13, "r²SCAN": 0.13}, "absorbed_light_that_frees_the_carrier_eV": {"HSE06": 1.32, "HISS": 1.46}, "no_cross_section": "The curves give none."}, "hole_capture": {"reaction": "Be_Ga–v_As(+1) + h⁺ → Be_Ga–v_As(+2)", "centre": "repulsive", "energy_released_eV": {"HSE06": 0.53, "DD-r²SCAN": 0.47, "HISS": 0.74, "r²SCAN": 0.23}, "barrier_rests_on_an_extended_curve_in": "HSE06", "barrier_on_the_curves_eV": {"HSE06": 0.0, "DD-r²SCAN": 0.0, "HISS": 0.03, "r²SCAN": 0.02}, "Marcus's_barrier_eV": {"HSE06": 0.01, "DD-r²SCAN": 0.0, "HISS": 0.07, "r²SCAN": 0.02}, "emitted_light_eV": {"HISS": 0.26}, "its_width_at_0_K_eV": {"HISS": 0.2}, "absorbed_light_that_frees_the_carrier_eV": {"HSE06": 0.89, "DD-r²SCAN": 0.83, "HISS": 1.07, "r²SCAN": 0.58}, "direct_multiphonon_cross_section_at_300_K_cm²": {"HSE06": 2.5e-16, "DD-r²SCAN": 2.3e-16, "HISS": 1e-16, "r²SCAN": 5.9e-17}, "its_range_among_the_hybrids_in_decades": 0.4, "in_HSE06": {"coupling_eV_per_u½Å": 0.0032, "coupling_taken_at": "Be_Ga–v_As(+2)", "Sommerfeld_factor_at_300_K": 0.13, "coefficient_at_300_K_cm³_per_s": 3.8e-09, "cross_section_cm²": {"150 K": 2.1e-16, "450 K": 2.4e-16}, "its_activation_energy_near_300_K_eV": 0.0}}, "agreement_between_methods": {"the_level_lies": {"in the gap's lower half": "HSE06, DD-r²SCAN, HISS and r²SCAN"}, "the_electron's_capture_is": {"inverted": "HSE06, DD-r²SCAN, HISS and r²SCAN"}, "the_hole's_capture_is": {"inverted": "HSE06 and HISS", "not inverted": "DD-r²SCAN and r²SCAN"}, "range_of_λ_among_the_hybrids_as_percent_of_its_mean": 5}, "atoms_in_HSE06": {"orbital_that_takes_the_carrier": "By Löwdin's projections at x = 0.5 and one k-point, which can make like atoms differ, it has 22% on Ga3 (mostly p), 21% on Ga2 (mostly p) and 21% on Ga1 (mostly p), and 12% on the half of the atoms that is furthest from the defect.", "bonds_and_near_distances_that_change_most_Å_from_+2_to_+1": ["Ga2–Ga3 4.885 → 4.316", "Ga1–Ga3 4.884 → 4.318", "Ga2–Ga1 4.884 → 4.332", "Ga3–As8 2.393 → 2.424", "Ga3–As9 2.393 → 2.424", "Ga2–As6 2.392 → 2.422", "Ga1–As7 2.392 → 2.422", "As4–Ga1 2.392 → 2.422", "As5–Ga2 2.393 → 2.422"], "shortest_distances_between_a_vacancy's_neighbours_Å": ["Ga–Ga 4.88 → 4.32 (4.01 in the perfect crystal)", "Ga–Ga 4.88 → 4.32 (4.01 in the perfect crystal)", "Ga–Ga 4.88 → 4.33 (4.01 in the perfect crystal)", "Ga–Be 4.90 → 4.60 (4.01 in the perfect crystal)", "Ga–Be 4.90 → 4.61 (4.01 in the perfect crystal)", "Ga–Be 4.90 → 4.62 (4.01 in the perfect crystal)"], "columns": "atom | place at x = 0, in Å from the defect's middle | move to x = 1, in Å | moments at x = 0 and 1, in μB | Bader charges likewise", "nearest_atoms": ["Be1 | 0.87 -0.87 0.87 | -0.03 0.03 -0.03 | 0.00 0.02 | 1.56 1.56", "As1 | 1.90 -1.90 -0.79 | 0.00 0.00 0.00 | 0.00 0.01 | -1.14 -1.14", "As2 | -0.79 -1.90 1.90 | 0.00 0.00 0.00 | 0.00 0.01 | -1.14 -1.14", "As3 | 1.90 0.79 1.90 | 0.00 0.00 0.00 | 0.00 0.01 | -1.14 -1.14", "Ga1 | -2.59 -0.86 -2.59 | 0.17 0.22 0.17 | 0.00 0.18 | 0.75 0.65", "Ga2 | 0.86 2.59 -2.59 | -0.22 -0.17 0.18 | 0.00 0.18 | 0.75 0.65", "Ga3 | -2.59 2.59 0.86 | 0.18 -0.18 -0.23 | 0.00 0.19 | 0.75 0.64", "As4 | -3.72 -2.00 -0.82 | 0.03 0.04 -0.02 | 0.00 0.02 | -0.80 -0.80", "As5 | 2.00 3.72 -0.82 | -0.04 -0.03 -0.01 | 0.00 0.02 | -0.80 -0.80", "As6 | 2.00 0.82 -3.72 | -0.04 0.02 0.03 | 0.00 0.02 | -0.80 -0.80", "As7 | -0.82 -2.00 -3.72 | -0.02 0.04 0.03 | 0.00 0.02 | -0.80 -0.80", "As8 | -3.72 0.82 2.00 | 0.03 0.02 -0.04 | 0.00 0.02 | -0.80 -0.80", "As9 | -0.82 3.72 2.00 | -0.02 -0.03 -0.04 | 0.00 0.02 | -0.80 -0.80"]}, "curves_in_HSE06": {"columns": "x | Q in u½Å | the cell's energy in eV above its own minimum, of Be_Ga–v_As(+2) | of Be_Ga–v_As(+1). Brackets mark a point that the curve leaves out, as one charge's electrons are changing their state there or before it, and a dash one that wasn't obtained.", "points": ["-2.27 | -11.77 | 2.596 | –", "-1.67 | -8.65 | 1.401 | –", "-1.09 | -5.68 | 0.602 | (1.093)", "-0.53 | -2.77 | 0.142 | (0.682)", "0.00 | 0.00 | 0.000 | 0.344", "0.25 | 1.30 | 0.031 | 0.205", "0.50 | 2.60 | 0.124 | 0.095", "0.75 | 3.89 | 0.276 | 0.025", "1.00 | 5.19 | 0.484 | 0.000", "1.60 | 8.31 | (1.163) | 0.150", "2.20 | 11.42 | (1.312) | (0.406)", "3.07 | 15.94 | – | (0.772)", "3.94 | 20.47 | – | (2.170)"]}, "host_crystal": {"primitive_cell_Å": ["2.8340 -2.8341 0.0000", "-2.8340 0.0000 -2.8340", "2.8340 2.8341 0.0000"], "supercell_matrix": [[3, 6, 3], [3, 0, 3], [3, 0, -3]], "nearest_image_Å": 17, "means_over_directions_in_r²SCAN": {"optical_permittivity": 11.67, "static_permittivity": 13.6, "mean_longitudinal_optical_phonon_meV": 36}, "masses_of_one_band_and_valley_in_HSE06": {"electron": {"density_of_states": 0.061, "harmonic_mean": 0.061}, "hole": {"density_of_states": 0.58, "harmonic_mean": 0.13}}}, "notes_on_the_results": {"notes_with_values_in_HSE06_unless_they_name_another_method": ["Be_Ga–v_As(+1) is never the lowest charge (a negative U), by at least 0.22 eV: +2 and 0 are equal at 0.30 eV from the valence band's edge.", "In HSE06 and r²SCAN the range of the electron's barrier includes an extension from a point at which two orbitals seem to mix, which tends to be too high.", "In DD-r²SCAN and HISS the level stops moving along the line before it reaches the conduction band. An excited state, which an extended curve may follow, or other motions could still take it there, so this doesn't show that electrons are captured slowly.", "In this host bonds that should be equal can come out slightly unequal. "]}, "run_times": ["HSE06 relaxation and search for lower electronic states in our DFT code, 3 runs (215 atoms): 24 to 30 s each on one H100.", "HSE06 in our DFT code: both charges' relaxations, the points of both curves, and the searches for lower electronic states (215 atoms): 206 s on one H100.", "HSE06 relaxation of the perfect supercell, and band edges in the primitive cell, in our DFT code (216 atoms): 13 s on one H200.", "HSE06 electron–phonon couplings with the band edges in our DFT code (215 atoms): 181 s on one H100.", "DD-r²SCAN in our DFT code: both charges' relaxations, the points of both curves, and the searches for lower electronic states (215 atoms): 313 s on one H100.", "DD-r²SCAN relaxation of the perfect supercell, and band edges in the primitive cell, in our DFT code (216 atoms): 17 s on one H100.", "HISS in our DFT code: both charges' relaxations, the points of both curves, and the searches for lower electronic states (215 atoms): 370 s on one H100.", "HISS relaxation of the perfect supercell, and band edges in the primitive cell, in our DFT code (216 atoms): 24 s on one H100.", "r²SCAN in our DFT code: both charges' relaxations, the points of both curves, and the searches for lower electronic states (215 atoms): 1,792 s on 32 vCPUs (Intel Xeon 6975P-C).", "r²SCAN relaxation of the perfect supercell, and band edges in the primitive cell, in our DFT code (216 atoms): 34 s on 32 vCPUs (AMD EPYC)."]}